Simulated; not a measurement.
{"formula": "InGaP2", "space_group": "I-42d", "property": "second-order optical susceptibility", "method": {"name": "r²SCAN perturbation theory to third order, for the electrons at low frequency with the ions held", "program": "The DFT code, with our own scripts for the figures over directions", "known_error": "In our tests on 17 crystals with gaps over 1.5 eV in r²SCAN, a main entry was typically 15% from the one measured with infrared light and at worst 3 times it, in NaNO₂, and small entries were far rougher."}, "notes": ["The response has local fields but no excitons, and keeps r²SCAN's own gap, which is about 1.6 eV on its k-mesh, though a mesh can miss the band edges.", "d is half of χ⁽²⁾, in Voigt's notation with x, y and z along a, b and c. Symmetry, and Kleinman's at low frequency, gives the entries that aren't listed, and all change sign in the inverted crystal.", "A powder's d is Kurtz and Perry's root mean square over orientations, which ignores phase matching. The largest d is a size, without its sign.", "Miller's ratio is the powder's d over the cube of the mean linear susceptibility.", "A direction in square brackets is a lattice vector's.", "The remaining notes are on the crystal's structure and ground state.", "The gap in r²SCAN is typically 20 to 30% too narrow, by our tests."], "caution": "The crystal's structure or ground state is in some doubt; see the notes after the results.", "structure": {"cell": {"a": 5.69, "c": 11.279}, "sites": [["In", "4a", 0, 0, 0], ["Ga", "4b", 0, 0, 0.5], ["P", "8d", 0.2771, 0.25, 0.125]], "relaxed_in": "r²SCAN", "starting_structure": "a calculated one from the Alexandria database"}, "values": {"powder_d_pm_per_V": 49.9, "largest_d_with_pump_and_harmonic_polarised_alike_pm_per_V": 68.2, "light_polarised_for_that_d": "along [221]", "d_pm_per_V": {"d14": 59.0}, "refractive_indices_for_light_polarised": {"across c": 3.107, "along c": 3.083}, "miller_ratio_pm_per_V": 0.078}, "ground_state": {"method": "r²SCAN", "program": "dft", "energy_above_hull_meV_per_atom": 12, "magnetic_order": "none"}, "notes_on_the_results": {"notes": ["The remaining notes are on the crystal's structure and ground state.", "Learned potentials relaxed some other structures of this formula and put them higher, and DFT didn't calculate them, so one may still be lower."]}, "run_times": {"this_property": ["r²SCAN DFPT Raman tensors and χ⁽²⁾ with their ground state (8 atoms, 4×4×4 k-mesh, 11×11×11 k-mesh for the density and further k-points of its own for the field's response): 4.1 min on 16 vCPUs (AMD EPYC)."]}}